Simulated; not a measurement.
{"formula": "C16H12BrNO2", "space_group": "P-1", "property": "Bader charges", "method": {"name": "r²SCAN+rVV10, with Bader's analysis of the density", "program": "our DFT code", "known_error": "In our tests on over 100 crystals, our DFT code's and VASP's mean charges of an element differed by 0.01 e in the median, and by about 0.3 e at most, in perchlorates, where our DFT code's match a calculation with all the electrons."}, "notes": ["Sites are numbered by element in the order of the structure's list, and are given only where an element's atoms differ by 0.05 e or more.", "A Bader charge is not an oxidation state: in a salt it's usually smaller, and in an alloy it also counts how the atoms share the space.", "Our own script averages the atoms' charges, and gives any maximum of the density on a bond between two like atoms of a non-metal or metalloid to those atoms.", "The remaining notes are on the crystal's structure and ground state.", "In a crystal of molecules, the gap in r²SCAN+rVV10 was typically 35 to 45% narrower than by G₀W₀ in our tests."], "structure": {"cell": {"a": 5.413, "b": 10.036, "c": 12.123, "alpha": 88.14, "beta": 82.52, "gamma": 76.53}, "sites": [["C", "2i", 0.0183, 0.5024, 0.3168], ["C", "2i", 0.0758, 0.2257, 0.0988], ["C", "2i", 0.0504, 0.3818, 0.3866], ["C", "2i", 0.047, 0.7336, 0.0847], ["C", "2i", 0.103, 0.2869, 0.9953], ["C", "2i", 0.0966, 0.1472, 0.521], ["C", "2i", 0.1002, 0.8563, 0.8757], ["C", "2i", 0.1346, 0.7556, 0.472], ["C", "2i", 0.1545, 0.5467, 0.2273], ["C", "2i", 0.1578, 0.6394, 0.5387], ["C", "2i", 0.12, 0.9246, 0.7642], ["C", "2i", 0.2197, 0.2984, 0.74], ["C", "2i", 0.226, 0.8129, 0.0611], ["C", "2i", 0.2508, 0.8736, 0.9566], ["C", "2i", 0.2827, 0.2831, 0.3807], ["C", "2i", 0.3039, 0.167, 0.447], ["H", "2i", -0.0583, -0.0002, 0.7546], ["H", "2i", 0.1142, 0.0565, 0.5729], ["H", "2i", 0.1942, 0.2406, 0.1609], ["H", "2i", 0.1475, 0.8502, 0.6971], ["H", "2i", 0.2418, 0.3493, 0.9758], ["H", "2i", 0.2972, 0.7699, 0.4142], ["H", "2i", 0.3434, 0.827, 0.1238], ["H", "2i", 0.3382, 0.5645, 0.5337], ["H", "2i", 0.2753, 0.978, 0.7535], ["H", "2i", 0.3877, 0.9374, 0.9381], ["H", "2i", 0.4473, 0.2974, 0.3249], ["H", "2i", 0.485, 0.0921, 0.441], ["O", "2i", 0.2118, 0.4003, 0.6623], ["O", "2i", 0.4012, 0.2025, 0.7437], ["N", "2i", 0.0101, 0.6712, 0.1916], ["Br", "2i", 0.4767, 0.4692, 0.1547]], "relaxed_in": "r²SCAN+rVV10", "starting_structure": "a measured one from the Crystallography Open Database"}, "values": {"mean_charges_e": {"C": 0.18, "H": 0.06, "O": -1.19, "N": -1.29, "Br": 0.03}, "charges_of_unlike_sites_e": {"C1": 0.48, "C2": -0.04, "C3": 0.02, "C4": 0.32, "C5": -0.03, "C6": -0.04, "C7": 0.0, "C8": -0.04, "C9": 0.35, "C10": -0.04, "C11": -0.03, "C12": 2.08, "C13": -0.02, "C14": -0.02, "C15": -0.04, "C16": -0.02, "H1": 0.03, "H2": 0.05, "H3": 0.06, "H4": 0.03, "H5": 0.07, "H6": 0.1, "H7": 0.12, "H8": 0.06, "H9": 0.05, "H10": 0.05, "H11": 0.06, "H12": 0.05, "O1": -1.13, "O2": -1.25}, "mean_basin_volumes_Å3": {"C": 10.1, "H": 6.4, "O": 16.3, "N": 11.6, "Br": 31.7}}, "ground_state": {"method": "r²SCAN+rVV10", "program": "our DFT code", "energy_above_hull_meV_per_atom": 256, "magnetic_order": "none"}, "notes_on_the_results": {"notes": ["The remaining notes are on the crystal's structure and ground state.", "Its volume ends 9% smaller than in the measured structure from which it began. The calculation leaves out thermal and zero-point expansion."]}, "run_times": {"this_property": ["Our DFT code, r²SCAN+rVV10 single point with Bader charges (64 atoms, 72 k-points): 32 s on 16 vCPUs (AMD EPYC)."]}}